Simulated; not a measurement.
{"formula": "BaMg2F7", "space_group": "Cmmm", "property": "magnetic ordering temperature, exchange couplings and magnons", "method": {"name": "r²SCAN fit to collinear orders' energies, with a classical Monte Carlo", "program": "The DFT code and UppASD 6.0.2", "known_error": "Our tests had too few crystals with such spins to give its error."}, "notes": ["These values belong to the calculated collinear order, which may well not be the real one, and another order would have others.", "The couplings are from the energies of collinear orders, with the relaxed crystal held. 18 runs were made, in cells of up to 40 atoms. The k-meshes have 36 to 80 points.", "The model leaves out anisotropy, which can hold a collinear order against a small gain.", "The Curie–Weiss temperature is much rougher than an ordering temperature, and can have the wrong sign where couplings compete.", "A coupling's neighbours are the number of such pairs that an atom of its first site has, on average.", "With the same couplings, quantum spins S would have mean-field and Curie–Weiss temperatures (S + 1)/S times as large as these classical ones.", "An element's sites are numbered as they come in the structure.", "The remaining notes are on the crystal's structure and ground state.", "Where the moments lie on non-metals, the gap in r²SCAN can be far narrower than a hybrid functional's.", "r²SCAN can choose the wrong magnetic order, or give one to a crystal that really has none."], "caution": "Some of these results are doubtful; see the notes after them.", "values": {"neel_temperature_K": null, "mean_field_temperature_K": null, "curie_weiss_temperature_K": -4.1, "model_keeps_the_order": false, "magnon_bandwidth_meV": null, "mean_spins_with_what_they_induce_μB": {"F1": 1.0}, "chief_couplings": [{"pair": "F1–F1", "distance_Å": 3.9, "neighbours": 2, "spins": "opposed", "J_meV": 0.02}, {"pair": "F1–F1", "distance_Å": 6.14, "neighbours": 4, "spins": "half opposed", "J_meV": 0.46}, {"pair": "F1–F1", "distance_Å": 6.33, "neighbours": 2, "spins": "opposed", "J_meV": -1.65}, {"pair": "F1–F1", "distance_Å": 7.27, "neighbours": 8, "spins": "half opposed", "J_meV": 0.04}, {"pair": "F1–F1", "distance_Å": 7.44, "neighbours": 4, "spins": "parallel", "J_meV": 0.01}]}, "structure": {"cell": {"a": 6.335, "b": 10.525, "c": 3.897}, "sites": [["Ba", "2a", 0, 0, 0], ["Mg", "4j", 0, 0.2946, 0.5], ["F", "2c", 0.5, 0, 0.5], ["F", "4i", 0, 0.2791, 0], ["F", "8q", 0.2023, 0.1337, 0.5]], "relaxed_in": "r²SCAN", "starting_structure": "a calculated one from the Alexandria database"}, "ground_state": {"method": "r²SCAN", "program": "dft", "energy_above_hull_meV_per_atom": 97, "magnetic_order": "antiferromagnetic"}, "notes_on_the_results": {"notes": ["No d or f shell in it has a moment of over 0.25 μB, so the model takes the atoms with the largest moments for its spins. Such moments needn't act as rigid spins, so its temperatures may be far off.", "They are fitted to E = −Σ J e·e over pairs of unit vectors, so a positive J favours parallel spins. There are 6 couplings, out to 7.8 Å, which take in those of longer bonds. Of the couplings, 1 is too small to tell from none, and taken as none. The fit misses the energies by 0.00 meV per spin, where those energies span 4.3 meV per spin.", "All of one atom's couplings add up to: F1 +3.30 meV. In such a sum each counts as positive where it favours this order. In the model, parallel spins lie 2.2 meV per spin above this order, with the structure held.", "Cooled in UppASD, the model ends in a spiral or canted state, 0.08 meV per spin below this order. That gain is 4.4% of the cooled state's energy. In that state the F1–F1 pairs at 6.14 Å that are opposed in this order have a mean cosine of +0.15, and the F1–F1 pairs at 6.14 Å that are parallel in this order have a mean cosine of +0.17.", "In a classical Monte Carlo (UppASD) the cooled state orders at 2.8 K, against 13 K in mean field. Since that state isn't the collinear order that was calculated, neither of its temperatures is given as a value. In one direction its order has next to no stiffness, since its layers or chains are hardly coupled or since couplings cancel, and a lone layer or chain of such spins never quite orders. So the Monte Carlo's figure is only an estimate: the temperature at which the order spreads across the finite sample that was simulated, or across one of its layers. Whether and where the real crystal orders would depend on its anisotropy and on quantum fluctuations, which are left out."]}, "run_times": {"this_property": ["r²SCAN single point, 12 runs (spin-polarised): from 10 s (20 atoms, 75 k-points) to 19 s (40 atoms, 48 k-points) on 16 vCPUs (AMD EPYC), summing to 2.8 min.", "r²SCAN single point, 6 runs (20 atoms, 72 k-points, spin-polarised): 18 to 26 s each on 4 vCPUs (AMD EPYC), summing to 2.1 min.", "UppASD, classical Heisenberg Monte Carlo temperature scan with the model's ground state (2 spins and 20 couplings per cell, supercells of some thousands of spins): 91 s on 16 vCPUs (Intel Xeon).", "Together these used 77 vCPU-minutes."]}}